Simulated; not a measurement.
{"formula": "K2TlCeS4", "space_group": "P2/m", "property": "plasma frequency and Fermi velocity", "method": {"name": "r²SCAN+rVV10", "program": "The DFT code and BoltzTraP2 26.3.1", "known_error": "In our tests on 28 metals, its plasma frequencies missed the measured ones by 13% in the median and were mostly too high, most of all in the magnets Fe and FeSn, at 1.7 and 2.6 times the measured."}, "notes": ["BoltzTraP2 interpolated the bands from 2006 irreducible k-points. The sums over the Fermi surface are at 300 K, without spin–orbit coupling. The plasma frequency is Drude's, unscreened. All electrons are taken to have one mean free path λ, which isn't calculated. Correlations that make electrons heavier are left out.", "These are the figures of the magnetic order that is given, and can change much with that order.", "Where Ce's 4f states lie at the Fermi level, their correlation can make the real velocity and plasma frequency far lower.", "The remaining notes are on the crystal's structure and ground state.", "r²SCAN leaves the 4f electron of trivalent Ce at the Fermi level, which can make an insulator a metal. A partly filled 4f shell has several states in r²SCAN, and a calculation can end in one that is up to 0.1 eV per atom above the lowest.", "r²SCAN+rVV10 can give a metal moments that are too large, or that the real one lacks, and can choose the wrong order."], "caution": "The crystal's structure or ground state is in some doubt; see the notes after the results.", "structure": {"cell": {"a": 7.103, "b": 4.093, "c": 7.727, "beta": 108.73}, "sites": [["K", "1a", 0, 0, 0], ["K", "1e", 0.5, 0.5, 0], ["Tl", "1f", 0, 0.5, 0.5], ["Ce", "1g", 0.5, 0, 0.5], ["S", "2m", 0.2316, 0, 0.7057], ["S", "2n", 0.269, 0.5, 0.2864]], "relaxed_in": "r²SCAN+rVV10", "starting_structure": "a calculated one from the Alexandria database"}, "values": {"plasma_frequency_eV": 1.39, "rms_fermi_velocity_1e5_m_per_s": 1.41, "resistivity_times_mean_free_path_1e-16_ohm_m2": 71.0, "lowest_plasma_frequency_eV": 0.59, "highest_plasma_frequency_eV": 1.79, "resistivity_times_mean_free_path_along_best_axis_1e-16_ohm_m2": 48.6, "resistivity_times_mean_free_path_along_worst_axis_1e-16_ohm_m2": 396, "spin_polarisation_of_current_percent": -21}, "ground_state": {"method": "r²SCAN+rVV10", "program": "dft", "energy_above_hull_meV_per_atom": 56, "magnetic_order": "ferromagnetic", "kind_of_order_is_decided_in_this_method": false}, "notes_on_the_results": {"notes": ["The plasma frequency is 1.79 eV at 2° from a, 1.51 along b and 0.59 at 2° from the normal to the ab plane, with a root mean square of 1.39.", "The resistivity times λ is 48.6 × 10⁻¹⁶ Ω m² along a, 52.2 along b and 396 normal to the ab plane, with a harmonic mean of 71.0.", "The mean plasma frequency is 0.88 eV for the majority spin and 1.08 eV for the minority spin, which add in squares. In these sums the two spins have 0.91 and 0.08 states per eV and atom, with root-mean-square velocities of 0.93 and 3.80 × 10⁵ m/s. With one relaxation time, the current's spin polarisation is 21%, in favour of the minority spin.", "The remaining notes are on the crystal's structure and ground state.", "The magnetic order is undecided, since the lowest states are too close to rank with confidence."]}, "run_times": {"this_property": ["r²SCAN+rVV10 single point with band energies, 8 runs (8 atoms, 448 k-points, spin-polarised): from 1.7 min (bands at 320 k-points) to 2.4 min (bands at 1,003 k-points) on 16 vCPUs (Intel Xeon), summing to 17 min.", "BoltzTraP2, band interpolation and Boltzmann transport, 4 runs (8 atoms, 3 bands): from 3 s (109 irreducible k-points) to 27 s (2,006 irreducible k-points) on 4 vCPUs (AMD EPYC), summing to 38 s.", "Together these used 4.5 vCPU-hours."]}}